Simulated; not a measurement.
{"property": "core-level binding energies and their shifts (XPS)", "surface": "bare amorphous InGaZnO₄", "species": "MoO2Cl2 (dichlorodioxomolybdenum), after a reaction on the surface. It is split into ClMoO2 (bonded to the surface's Ga and O) and Cl (bonded to the surface's Zn). Within the adsorbate 1 Mo–Cl bond opened. Within the slab 1 Ga–O bond opened.", "structure_from": "r²SCAN+rVV10 in our DFT code relaxed it, after a search with a learned potential. That search was for the whole adsorbate and met this product on the way, so other products may lie lower, and the barrier to it wasn't calculated. In that functional it lies at -3.34 eV from the clean slab and the free adsorbate.", "series": ["Core levels of the products of the adsorption of compounds of Mo on bare amorphous InGaZnO₄, changing the ligands"], "slab": "The slab was cut from a glass that the learned potential PET-MAD-S 1.6 quenched from the melt, and that r²SCAN+rVV10 relaxed to zero stress. Its lower part is held, and carries three split water molecules. That potential placed the water, and annealed the slab, and r²SCAN+rVV10 then chose among several forms. Here its cell has 53 O, 12 Zn, 12 In, 12 Ga, 6 H, Mo and 2 Cl in all, on 1.16 nm², which makes 0.86 of the added species per nm². This is one patch of 1.2 nm² of one glass, whose sites differ from each other and from other patches'.", "definition": "A binding energy is the energy that takes one electron out of that atom's core shell, with the other electrons relaxed and the nuclei held, as in the main line of an X-ray photoelectron spectrum (XPS). It counts from the clean face's vacuum level, with the substrate's own lines held where they are on the clean face, as spectra are aligned in practice. A measured spectrum counts from the sample's Fermi level, and so lies several eV lower, so it's the distances between the lines here, the substrate's included, that compare with one. A shift is this line less the other, so that a positive one is a higher binding energy. Its initial-state part is the change in the depth of the shell's Kohn–Sham level without a hole, and its final-state part is the rest, which is negative where the hole is better screened. Satellites, multiplets and vibrations are left out.", "method": "Plane-wave PAW DFT in VASP 6.6.1, in r²SCAN, HSE06 and PBEsol, all on that one structure, with a cutoff of 450 eV, real-space projectors, Gaussian smearing of 0.05 eV, the Γ point, and the Coulomb kernel cut off across the vacuum. The PAW files are O, Zn, In_d, Ga_d, H, Mo_sv and Cl_GW. Each energy is the difference of two self-consistent total energies, with and without the hole (ΔSCF). The hole is spherical and has no spin, and the rest of the core is frozen. The runs have no spin. The electron leaves the slab. Our own classical correction turns the thin slab, with a hole in every cell, into a thick solid with one hole. It treats the hole as a charge in a layered dielectric (after Komsa and Pasquarello, Phys. Rev. Lett. 110, 095505, 2013), whose permittivity is the slab's own answer to a field in r²SCAN. With a hole the bands' fillings are held, with few or no empty bands, so VASP's warnings of too few bands and of their order are expected. The energy is minimised until a step gains under 3 meV, or for at most 16 steps (twice, if those still gain over 30), in PBEsol from the ground state's orbitals, and then in each other functional from the last one's. That aims at the state which grows out of the ground state, though where the hole pulls an empty level down, electrons can drift into it. Charges are Bader's, from critic2, and count the hole's own. They're only a rough guide to a shift, since a hole makes its atom's basin swell, and the border between two atoms of one element moves easily. So a species' gain of Bader electrons overstates what the hole draws from the slab, most of all where its atom is bonded to the surface. A bond here is a distance within about 0.4 Å of the sum of two covalent radii.", "scale": "", "known_errors": "Our lab check was on OH, water and small molecules on oxides, half of them on TiO₂. r²SCAN missed 14 measured shifts between two lines of one element in one sample by 0.30 eV on average, or 11% of their mean size (HSE06 by 0.31 eV and PBEsol by 0.29 eV), and by 1.1 at most, and had the right sign in 14 of the 14 of 0.2 eV or more. It missed 4 distances between lines of unlike elements by 0.34 eV on average, or 0.16% (HSE06 by 0.26 eV and PBEsol by 0.53 eV), and by 0.5 at most. That met our own marks. It had no case like this one, with such a species on this sort of substrate, so these values' errors may be larger. A transition metal's own line in a compound is less sure: r²SCAN missed 6 measured shifts of Ti, Cr, Fe and Co between gases by 0.45 eV on average, or 18% (HSE06 by 0.30 eV). The scale of Mo, Zn, Ga and In is set in a metallic crystal, and carries over to other materials less well. On such scales r²SCAN's binding energies of gases were off from measurements by -0.1 to +0.1 eV for Sn, -1.2 to -0.3 eV for Ti, -1.1 to -0.3 eV for Cr, +0.3 to +0.4 eV for Fe and +0.2 to +0.9 eV for Co (at most 0.3%), and no other element was tested. A distance between such a line and another element's has that error too, and shifts between like compounds should be surer. On the molecules by which we chose the PAW files, r²SCAN's shifts differed on average from those of all-electron PySCF, whose whole core relaxes, by 0.17 eV for Mo (3%; 4 molecules; 0.04 eV in the final-state part alone), 0.09 eV for Cl (3%; 7 molecules; 0.03 eV in the final-state part alone), 0.03 eV for O (2%; 8 molecules; 0.05 eV in the final-state part alone), 0.14 eV for Zn (6%; 3 molecules; 0.29 eV in the final-state part alone), 0.04 eV for Ga (2%; 4 molecules; 0.29 eV in the final-state part alone) and 0.04 eV for In (2%; 3 molecules; 0.08 eV in the final-state part alone). In tests on a few insulators and semiconductors, a line moved by 0.03 eV on average and 0.16 at most with the holes twice as far apart, at the same coverage (21 holes, in PBEsol); by 0.03 eV on average and 0.10 at most with a thicker slab (9 holes, in PBEsol); by 0.01 eV on average and 0.08 at most with a finer k-mesh (15 holes, in PBEsol); by 0.03 eV on average and 0.13 at most with a cutoff of 600 eV and exact projectors (9 holes, in r²SCAN). Between our thin slabs of one compound, the distance of the substrate's own lines from each other varies by up to about 0.4 eV (0.7 in SrTiO₃). No shift of a surface species from a free molecule was checked against measurements, and such a one also has the error of the face's vacuum level. The lines are for this coverage, and include the field of the species in the other cells. In three PBEsol tests outside metals, a quarter of the coverage moved a line by 0.14 to 0.37 eV, or 14 to 27% of the species' change to the vacuum level. A line also depends on its structure: bonds 0.02 Å shorter moved one molecule's Hf 4f by 0.22 eV.", "substrate": {"about": "Its own lines are of a hole on one atom near the clean slab's middle, which is only 5 Å under its outermost atoms, moved by their initial-state shifts to the mean of that element's atoms there.", "binding_energy_eV": {"In 3d5/2": {"r²SCAN": 450.38, "HSE06": 450.5, "PBEsol": 450.19}, "Ga 2p3/2": {"r²SCAN": 1123.01, "HSE06": 1123.15, "PBEsol": 1122.76}, "Zn 2p3/2": {"r²SCAN": 1027.16, "HSE06": 1027.3, "PBEsol": 1027.0}, "O 1s": {"r²SCAN": 536.04, "HSE06": 536.05, "PBEsol": 536.09}}, "standard_deviation_of_those_atoms'_levels_in_r²SCAN_eV": {"In": 0.25, "Ga": 0.2, "Zn": 0.23, "O": 0.27}, "electronic_permittivity_in_the_slab's_middle_in_r²SCAN": 4.2, "change_of_the_vacuum_level_from_the_clean_face's_in_r²SCAN_eV": -0.03}, "lines": [{"line": "Mo 3d5/2", "atom": "Mo1", "which_is": "Mo in ClMoO2, bonded to 2 O and Cl, and to O of the surface", "atoms_like_it_with_itself": 1, "bond_lengths_ang": {"O": [1.67, 1.78], "Cl": [2.23], "surface O": [1.78]}, "height_over_the_clean_face's_outermost_heavy_atom_ang": 0.6, "doubt": "Its energy was slow to settle, probably as electrons drifted into a level that the hole pulls down. So every functional's value may include some or all of that transfer, and a measured line may be split, or lie higher. The functionals differ by over 1 eV, which is far more than usual.", "binding_energy_eV": {"r²SCAN": 238.74, "HSE06": 239.74, "PBEsol": 238.2}, "shifts": [{"from": "free MoO2Cl2's Mo bonded to 2 O and 2 Cl", "eV": {"r²SCAN": -0.87, "HSE06": -0.53, "PBEsol": -0.94}, "initial-state_part_in_r²SCAN_eV": 0.96, "final-state_part_in_r²SCAN_eV": -1.83}], "in_r²SCAN": {"bader_charge_without_and_with_the_hole_e": [2.56, 2.22], "species'_gain_of_bader_electrons_with_the_hole": 0.66, "correction_for_the_hole's_images_already_included_eV": 2.72}}, {"line": "Cl 2p3/2", "atom": "Cl2", "which_is": "Cl, bonded to 2 Zn of the surface", "atoms_like_it_with_itself": 1, "bond_lengths_ang": {"surface Zn": [2.28, 2.45]}, "height_over_the_clean_face's_outermost_heavy_atom_ang": 0.3, "binding_energy_eV": {"r²SCAN": 204.65, "HSE06": 204.68, "PBEsol": 204.62}, "shifts": [{"from": "free MoO2Cl2's Cl bonded to Mo", "eV": {"r²SCAN": -1.9, "HSE06": -1.91, "PBEsol": -1.95}, "initial-state_part_in_r²SCAN_eV": -0.73, "final-state_part_in_r²SCAN_eV": -1.17}], "in_r²SCAN": {"bader_charge_without_and_with_the_hole_e": [-0.63, 0.06], "species'_gain_of_bader_electrons_with_the_hole": 0.27, "correction_for_the_hole's_images_already_included_eV": 2.79}}, {"line": "O 1s", "atom": "O3", "which_is": "O in ClMoO2, bonded to Mo, and to Ga of the surface", "atoms_like_it_with_itself": 1, "bond_lengths_ang": {"Mo": [1.78], "surface Ga": [1.89]}, "height_over_the_clean_face's_outermost_heavy_atom_ang": -0.3, "binding_energy_eV": {"r²SCAN": 538.05, "HSE06": 538.19, "PBEsol": 538.01}, "shifts": [{"from": "the substrate's own line", "eV": {"r²SCAN": 2.01, "HSE06": 2.14, "PBEsol": 1.92}, "initial-state_part_in_r²SCAN_eV": 1.95, "final-state_part_in_r²SCAN_eV": 0.06}, {"from": "free MoO2Cl2's O bonded to Mo", "eV": {"r²SCAN": -0.34, "HSE06": -0.26, "PBEsol": -0.46}, "initial-state_part_in_r²SCAN_eV": 0.83, "final-state_part_in_r²SCAN_eV": -1.17}], "in_r²SCAN": {"bader_charge_without_and_with_the_hole_e": [-1.02, -0.65], "species'_gain_of_bader_electrons_with_the_hole": 0.35, "correction_for_the_hole's_images_already_included_eV": 2.8}}, {"line": "Cl 2p3/2", "atom": "Cl4", "which_is": "Cl in ClMoO2, bonded to Mo", "atoms_like_it_with_itself": 1, "bond_lengths_ang": {"Mo": [2.23]}, "height_over_the_clean_face's_outermost_heavy_atom_ang": -0.1, "binding_energy_eV": {"r²SCAN": 206.03, "HSE06": 206.17, "PBEsol": 205.91}, "shifts": [{"from": "free MoO2Cl2's Cl bonded to Mo", "eV": {"r²SCAN": -0.52, "HSE06": -0.42, "PBEsol": -0.66}, "initial-state_part_in_r²SCAN_eV": 0.75, "final-state_part_in_r²SCAN_eV": -1.27}], "in_r²SCAN": {"bader_charge_without_and_with_the_hole_e": [-0.43, 0.14], "species'_gain_of_bader_electrons_with_the_hole": 0.25, "correction_for_the_hole's_images_already_included_eV": 2.84}}, {"line": "O 1s", "atom": "O5", "which_is": "O in ClMoO2, bonded to Mo", "atoms_like_it_with_itself": 1, "bond_lengths_ang": {"Mo": [1.67]}, "height_over_the_clean_face's_outermost_heavy_atom_ang": 2.3, "doubt": "Its energy was slow to settle, probably as electrons drifted into a level that the hole pulls down. So every functional's value may include some or all of that transfer, and a measured line may be split, or lie higher. ", "binding_energy_eV": {"r²SCAN": 537.74, "HSE06": 537.99, "PBEsol": 537.69}, "shifts": [{"from": "the substrate's own line", "eV": {"r²SCAN": 1.71, "HSE06": 1.95, "PBEsol": 1.6}, "initial-state_part_in_r²SCAN_eV": 1.78, "final-state_part_in_r²SCAN_eV": -0.07}, {"from": "free MoO2Cl2's O bonded to Mo", "eV": {"r²SCAN": -0.65, "HSE06": -0.45, "PBEsol": -0.77}, "initial-state_part_in_r²SCAN_eV": 0.65, "final-state_part_in_r²SCAN_eV": -1.3}], "in_r²SCAN": {"bader_charge_without_and_with_the_hole_e": [-0.74, -0.46], "species'_gain_of_bader_electrons_with_the_hole": 0.4, "correction_for_the_hole's_images_already_included_eV": 2.89}}, {"line": "Zn 2p3/2", "atom": "Zn6", "which_is": "surface Zn bonded to 3 O, and to Cl of the species", "atoms_like_it_with_itself": 2, "bond_lengths_ang": {"O": [1.9, 1.98, 2.04], "species Cl": [2.28]}, "height_over_the_clean_face's_outermost_heavy_atom_ang": -1.6, "binding_energy_eV": {"r²SCAN": 1027.38, "HSE06": 1027.51, "PBEsol": 1027.25}, "shifts": [{"from": "the substrate's own line", "eV": {"r²SCAN": 0.23, "HSE06": 0.21, "PBEsol": 0.25}, "initial-state_part_in_r²SCAN_eV": 0.1, "final-state_part_in_r²SCAN_eV": 0.13}], "in_r²SCAN": {"bader_charge_without_and_with_the_hole_e": [1.28, 1.86], "range_of_the_like_atoms'_initial-state_shifts_from_this_one_eV": [0.0, 0.14], "correction_for_the_hole's_images_already_included_eV": 2.62}}, {"line": "O 1s", "atom": "O7", "which_is": "surface O bonded to Ga, and to Mo of the species", "atoms_like_it_with_itself": 1, "bond_lengths_ang": {"Ga": [1.9], "species Mo": [1.78]}, "height_over_the_clean_face's_outermost_heavy_atom_ang": 0.3, "doubt": "Its energy was slow to settle, probably as electrons drifted into a level that the hole pulls down. So every functional's value may include some or all of that transfer, and a measured line may be split, or lie higher. ", "binding_energy_eV": {"r²SCAN": 537.95, "HSE06": 538.1, "PBEsol": 537.91}, "shifts": [{"from": "the substrate's own line", "eV": {"r²SCAN": 1.91, "HSE06": 2.06, "PBEsol": 1.82}, "initial-state_part_in_r²SCAN_eV": 1.88, "final-state_part_in_r²SCAN_eV": 0.03}], "in_r²SCAN": {"bader_charge_without_and_with_the_hole_e": [-1.02, -0.65], "correction_for_the_hole's_images_already_included_eV": 2.83}}, {"line": "Ga 2p3/2", "atom": "Ga8", "which_is": "surface Ga bonded to 3 O, and to O of the species", "atoms_like_it_with_itself": 1, "bond_lengths_ang": {"O": [1.78, 1.83, 1.86], "species O": [1.89]}, "height_over_the_clean_face's_outermost_heavy_atom_ang": -2.0, "binding_energy_eV": {"r²SCAN": 1123.65, "HSE06": 1123.81, "PBEsol": 1123.38}, "shifts": [{"from": "the substrate's own line", "eV": {"r²SCAN": 0.63, "HSE06": 0.65, "PBEsol": 0.63}, "initial-state_part_in_r²SCAN_eV": 0.45, "final-state_part_in_r²SCAN_eV": 0.18}], "in_r²SCAN": {"bader_charge_without_and_with_the_hole_e": [1.88, 2.27], "correction_for_the_hole's_images_already_included_eV": 2.61}}], "agreement_of_the_functionals": {"shifts_whose_sign_they_agree_on": 10, "shifts_whose_sign_they_disagree_on": 0, "their_mean_span": "0.21 eV, or 20% of the shifts' mean size"}, "clean_face's_top_atoms'_binding_energies_in_r²SCAN_eV": ["Ga bonded to 4 O, 2.5 Å deep: 1122.68", "Ga bonded to 4 O, 1.2 Å deep: 1123.17", "Zn bonded to 3 O, 3.0 Å deep: 1027.48", "Zn bonded to 3 O, 1.9 Å deep: 1028.13", "O bonded to Ga and In, 0.0 Å deep: 535.19", "O bonded to 2 Ga and Zn, 3.1 Å deep: 536.43", "O bonded to Zn and 2 Ga, 0.9 Å deep: 537.14", "O bonded to Ga, Zn and In, 2.0 Å deep: 536.06", "O bonded to Ga, Zn and In, 2.1 Å deep: 536.50", "O bonded to 3 Ga, 2.8 Å deep: 535.98", "O bonded to 3 Ga, 1.5 Å deep: 537.15", "O bonded to 2 Ga, 0.4 Å deep: 535.70"], "structure": {"about": "In Å, with z along the outward normal. The atoms with lines are numbered, and the rest of the species and the slab's nearest atoms follow.", "cell_ang": [[10.829, 0.0, 0.0], [0.318, 10.751, 0.0], [0.0, 0.0, 24.0]], "atoms": ["Mo1 0.00 0.00 0.00", "Cl2 4.03 2.26 -0.31", "O3 -0.02 1.53 -0.92", "Cl4 -1.64 -1.32 -0.74", "O5 -0.17 0.32 1.63", "Zn6 3.41 3.38 -2.20", "O7 1.57 -0.78 -0.30", "Ga8 0.75 1.74 -2.63", "O 1.56 3.29 -2.89", "O -0.38 1.05 -3.90", "O 1.91 0.33 -3.00", "O 3.74 5.20 -2.63", "Ga 2.66 -0.83 -1.85", "O 4.66 2.12 -3.21", "Zn 5.45 0.90 -1.77", "Ga 1.01 0.07 -4.83", "O 3.27 8.14 -2.24", "O -2.10 -4.21 -1.55", "O 4.46 -0.68 -1.56", "Ga 4.18 1.83 -4.94", "Zn 8.54 1.00 -3.60", "In 4.96 5.30 -4.38", "In 0.76 4.55 -4.40", "Zn 6.63 2.90 -3.00", "O 4.24 3.60 -5.49", "Ga 2.61 6.60 -2.97", "O 6.56 4.75 -3.05", "O 7.27 1.28 -2.21"]}, "run_times": ["the ground state of a slab in VASP, in PBEsol and then r²SCAN and then HSE06, with its answer to a field (98 atoms): 2,217 s on 16 vCPUs (AMD EPYC).", "a core hole of a slab in VASP, in PBEsol and then r²SCAN and then HSE06, 8 runs (98 atoms): 995 to 1,516 s each on 16 vCPUs (AMD EPYC, Intel Xeon)."]}